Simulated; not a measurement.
{"film": "amorphous In–W oxide (In:W = 5:1)", "defect": "an oxygen vacancy", "series": "Oxygen vacancies in amorphous In–W oxide (In:W = 5:1), from site to site", "method": "Plane-wave PAW DFT in our DFT code, at the one k-point (¼, ¼, ¼) and at the film's own fixed lattice. r²SCAN found the structures, with the middle of a smooth cutoff at 330 eV in the searches and then at 540 eV. HSE06, DD-PBE0 and HISS are single points at those structures, at 510 eV. DD-PBE0 has 1/ε∞ = 0.258 of exact exchange, by the film's calculated ε∞, and HISS is a double range-separated hybrid. An even number of electrons was relaxed without spin, and then tested for a lower magnetic state in r²SCAN, but in the hybrids' single points only at saddles with a narrow gap, and where W has about a fifth or more of r²SCAN's highest filled level. \"HSE06, relaxed\" is no single point, but has each structure converged again in HSE06. At each charge DFT relaxed starting structures about the site, and for a full shell that stayed there a learned potential proposed more. The lowest form at the site was taken, which needn't be the lowest in the cell. Where hops were searched, it then settled, step by step, into any lower minimum that it reaches with its electrons kept, either over less than 0.2 eV or, if that minimum is no hop away, by a way no higher than its lowest hop. Values are for the settled form unless they say otherwise. No search was made for single electrons on one or two W ions, which r²SCAN may not hold. A vacancy lies at that O site of the perfect film which is left over when all O are matched to those by the least movement, so it can move while trapped electrons stay on some of the same metals. An ionised one often settles at another site, and its main level then includes that move. Annealing, which wasn't done, would let an ionised one find lower sites and the glass close up further about it, and so raise its levels. Where no other start held two electrons, some moved metals or an O by 1 to 3 Å to make room for them, and how fast such a form arises is unknown. A formation energy has the Fermi level at the conduction edge, counts O from ½O₂ and H from ½H₂ at rest, and has Kumagai and Oba's correction for a charge's images. A level (q/q′) is the Fermi level at which those charges tie. Levels are counted from the same method's conduction edge in the perfect cell, with its atoms at rest, so a negative one is in the gap and a positive one in the band. That edge is at Γ, from a 2×2×2 mesh. Electrons that spread over more than a quarter of the atoms are the band's, and give no value. Atoms' shares and charges, lengths and harmonic wavenumbers are r²SCAN's. A free energy adds the ideal gas and three modes for each atom that comes or goes, and no other change in the film's vibrations or edges. To see whether the glass itself had relaxed, each full shell's form was undone, with any missing O put back in the best of up to 25 holes. A form one hop away wasn't, and may include such a gain. It's the end of one of the lowest few hops, and others may end lower. A metal counts as bonded to O and to H within 2.65 and 2.45 Å for In and 2.55 and 2.25 Å for W. A bond to O is broken or made if it passes that by 0.15 Å on both sides. Coordinates are in Å from the O, the vacant site, the H or the middle of two H.", "film's_making": "The film is modelled by 6 cubic and periodic cells of 165 atoms, with no surface and no hydrogen of their own. They're fully oxidised (In at +3, W at +6), so no cation dopes them, and they have no carriers. A learned potential cooled each from a melt, at 30 K/ps from 1,900 to 700 K, at no pressure. Its cations began mixed at random, and cells so small can't show whether they would separate. r²SCAN relaxed the cells to zero pressure, though a cube keeps a shear stress, mostly of 1 to 2 GPa, and aged them: it put a vacancy (neutral, and +2) or a proton at each O, or a hydride beside each metal atom, relaxed, undid that and relaxed again, and kept forms that were over 0.04 eV lower with no O–O or metal–metal bond. A wider search can still find lower ones. A sputtered or ALD film isn't made so, and its structure may differ.", "known_errors": "A random sample of defects was repeated, across some tens of amorphous oxides of In or Sn with various other cations. At the same structures, 34 r²SCAN levels differed in VASP by 0.03 eV, and 70 formation energies by 0.05 (root mean squares; 2 and 4% of the gap). From each method's conduction edge, 136 levels lay on average 0.53 eV higher in r²SCAN than in the RPA with G₀W₀'s edge, and 0.38 higher in HSE06 (20 and 14% of G₀W₀'s gap). DD-PBE0's and HISS's differed from the RPA's by 2 and 4% of it (root mean squares), though their gaps are 19 and 23% wider. None of those was a one-electron level, or that of a hydroxyl's own search. The following tests are of the same methods in amorphous In–Ga–Zn oxides, and not in this film. At 34 sites r²SCAN's search was repeated with twice the effort and another seed. Of their 60 forms, 49 kept their energy within 0.05 eV. Seven came out lower, by up to 0.4 eV (about 30% of r²SCAN's gap), and four higher, by up to 0.75. Forms in five compositions were relaxed again in cells eight times as large, in r²SCAN at the lower cutoff and with no new search. Some bare vacancies then gave their electrons to the band, and fell by 0.4 to 1.5 eV (30% of r²SCAN's gap or more), so the small cell can hold forms that a film wouldn't. They were all three neutral ones whose filled level lay within 0.3 eV of the conduction edge, three of 13 from there to 0.7, and seven of nine at +1 within 0.6, but none of 13 deeper forms. With electrons kept at the defect, 39 levels moved by 0.05 eV (root mean square; 4% of that gap), and 81 formation energies by 0.06, but 20 others, in which more than five atoms move over 0.5 Å, by 0.18 (15%). Where the ionised vacancy barely stays at its site, how far it settles depends on the search. ", "lab_check": "Nothing that this method gives for defects in this film has been checked against measurements. Against six measured amorphous oxides with Sn or Mg, HSE06's gaps were on average 31% too narrow, and HISS's and DD-PBE0's 12 and 15% off (root mean squares). What follows is of the same method in oxides of In, Ga and Zn alone. We found no measured thermodynamic level or formation energy of this defect in an amorphous film, so those and their trends with composition are unchecked. In crystalline ZnO, each method makes the vacancy deep, with no stable +1 charge, as is observed. Its filled level's depth there was 32% (1.0 eV) less than its absorption peak's energy in HSE06, which misses our bar of 0.8 eV, and 9 to 11% less in DD-PBE0 and HISS. With no bar set, 53 neutral vacancies' filled levels in amorphous InGaZnO₄ were compared with the mean optical depths of states in two sorts of transistor, which were put down to vacancies only by comparison with DFT. On average HSE06's were 17 and 31% too shallow, DD-PBE0's 36 and 13% too deep, and HISS's within 15%. HSE06's gap of amorphous InGaZnO₄ is 21% under measured ones, and DD-PBE0's and HISS's are 8 to 9% over.", "cell": {"atoms": "In50 W10 O105", "side_Å": 13.28, "film's_density_g/cm³": 6.73}, "site": "cell 2, site 117 (In2W), an O that was chosen at random, apart from its cell's others", "that_O_in_the_perfect_film": {"its_metals_(and_how_many_O_each_has)": "W at 1.98 Å (6 O), In at 2.13 Å (6 O), In at 2.13 Å (5 O)", "Bader_charge_e": -1.25, "electron's_potential_energy_over_the_mean_at_O_eV": 0.26, "atoms_within_3.5_Å_xyz": "O 0.00 0.00 0.00; W 1.43 -1.37 0.03; In 0.52 1.99 -0.55; In -2.10 0.36 0.08; O 0.03 -2.60 0.65; O 2.54 -0.09 -0.88; O 1.96 -0.91 1.66; O 0.75 -1.72 -2.00; O -1.55 2.37 -0.27; O 0.62 1.45 -2.59; O -2.16 -1.33 1.75; O -2.58 -0.91 -1.42; O 0.62 2.76 1.67; In 1.87 -0.09 -2.94; O -1.25 1.08 3.08"}, "cell's_gap_eV": {"r²SCAN": 1.9, "HSE06": 2.92, "DD-PBE0": 3.71, "HISS": 3.85, "HSE06, relaxed": 2.99}, "calculated_static_permittivity_in_the_correction": 15.1, "charges": [{"charge": "+2", "starting_structures": "28, of which 2 went to another place or bonding", "has_settled_at_another_O_site": {"its_metals_(and_how_many_O_each_has)": "W at 1.78 Å (6 O), In at 2.13 Å (5 O)", "Bader_charge_e": -1.06, "electron's_potential_energy_over_the_mean_at_O_eV": -0.51}, "from_the_chosen_site_Å": 2.72, "film's_change": {"furthest_move": "O by 1.77 Å", "move_over_0.5_Å": "3 O and 2 In", "bonds_broken": "2 In–O", "bonds_made": "4 In–O"}, "atoms_within_3.5_Å_xyz": "O -1.08 0.89 -1.10; W -0.54 -0.51 -2.10; In -0.34 0.18 2.30; O 0.71 -1.65 -1.55; O -1.81 -0.94 1.45; O -1.94 -1.63 -1.14; O 1.65 -0.42 2.22; O 2.06 1.98 0.29; O 0.77 0.56 -2.99; In 2.11 1.92 -1.79; O -0.78 2.28 2.48", "formation_energy_eV": {"r²SCAN": 3.57, "HSE06": 3.87, "DD-PBE0": 4.61, "HISS": 5.08, "HSE06, relaxed": 3.92}, "of_which_the_images'_correction_in_r²SCAN_eV": 0.28, "formation_energy_at_the_chosen_site,_before_it_settles_eV": {"r²SCAN": 3.93, "HSE06": 4.09, "DD-PBE0": 4.83, "HISS": 5.11, "HSE06, relaxed": 4.16}}, {"charge": "+1", "starting_structures": "4, of which 4 gave electrons to the conduction band", "no_form": "r²SCAN found none here, and the hybrids weren't tried."}, {"charge": "0", "starting_structures": "27, of which 2 gave electrons to the conduction band", "trapped_electrons": {"of_the_highest_filled_level": "In with 4 O has 19% (and gains 0.55 e), In with 5 O has 18% (and gains 0.55 e)", "closest_of_those_metals": "In–In at 2.76 Å, against 3.15 in the perfect film"}, "film's_change": {"furthest_move": "In by 1.04 Å", "move_over_0.5_Å": "1 In", "bonds_broken": "1 In–O", "bonds_made": "1 In–O"}, "atoms_within_3.5_Å_xyz": "In -1.76 0.49 0.14; In 0.50 1.94 -0.50; W 1.63 -1.77 -0.09; O 0.06 -2.61 0.58; O 0.80 -1.73 -1.89; O 1.99 -1.04 1.51; O 2.64 -0.30 -0.90; O -2.34 -0.66 -1.49; O 0.66 1.43 -2.57; O -2.14 -1.36 1.76; O -1.57 2.66 -0.33; O -1.23 1.05 2.99; O 0.63 2.87 1.75", "trapped_electrons'_Kohn–Sham_level_eV": {"r²SCAN": -0.62, "HSE06": -1.09, "DD-PBE0": -1.81, "HISS": -1.5, "HSE06, relaxed": -1.22}, "formation_energy_eV": {"r²SCAN": 3.97, "HSE06": 3.78, "DD-PBE0": 3.82, "HISS": 4.3, "HSE06, relaxed": 3.78}}], "level_(+2/0)_from_the_conduction_edge_eV": {"r²SCAN": 0.2, "HSE06": -0.05, "DD-PBE0": -0.39, "HISS": -0.39, "HSE06, relaxed": -0.07}, "stable_charge_at_the_conduction_edge,_before_any_hop": {"r²SCAN": "+2", "HSE06": "0", "DD-PBE0": "0", "HISS": "0", "HSE06, relaxed": "0"}, "those_methods_agree_on_it": false, "levels_with_every_charge_at_the_chosen_site_eV": {"(+2/0)": {"r²SCAN": 0.02, "HSE06": -0.16, "DD-PBE0": -0.5, "HISS": -0.41, "HSE06, relaxed": -0.19}}, "note_on_the_runs": "A run of rough relaxations has up to four, with the time of all and the steps of the longest.", "run_times": ["rough r²SCAN relaxations of a search, in our DFT code, 36 runs (164 to 165 atoms): 104 to 3,827 s each on 4 vCPUs (AMD EPYC, Intel Xeon).", "relaxations with a learned potential, and not DFT, 2 runs (164 atoms): 7 to 8 s each on one shared H100.", "r²SCAN relaxation and single point, in our DFT code, 4 runs (164 to 165 atoms): 384 to 582 s each on 8 vCPUs (AMD EPYC, Intel Xeon).", "single points in HSE06, DD-PBE0, HISS, with the search for lower states, in our DFT code, 4 runs (164 to 165 atoms): 43 to 61 s each on one H100.", "HSE06 relaxation and single point, in our DFT code, 4 runs (164 to 165 atoms): 25 to 39 s each on one H100.", "the molecule O₂ in each method, in our DFT code (2 atoms): 322 s on 8 vCPUs (Intel Xeon).", "r²SCAN force constants by finite differences, in our DFT code (165 atoms): 426 s on 8 vCPUs (Intel Xeon).", "single points in r²SCAN, HSE06, DD-PBE0, HISS, with the search for lower states, in our DFT code (165 atoms): 144 s on one H100.", "single points in HSE06, with the search for lower states, in our DFT code (165 atoms): 43 s on one H100."]}